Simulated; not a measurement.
{"formula": "Li8Ti4O11", "space_group": "P1", "property": "band gap", "method": {"name": "HSE06, without phonons or spin–orbit coupling, but for the values that name the coupling", "program": "dft", "known_error": "In our tests on 150 semiconductors to which it gave 1 to 4 eV, HSE06 missed the measured gap by 0.3 eV on average, and was up to about 1 eV too narrow in ionic ones."}, "notes": ["Whether the gap is direct is left open, since the calculated cell is nearly 2 copies of a smaller one, whose bands it folds together."], "structure": {"cell": {"a": 5.033, "b": 5.1, "c": 8.791, "alpha": 73.61, "beta": 83.7, "gamma": 80.71}, "sites": [["Li", "1a", 0, 0, 0], ["Li", "1a", -0.0026, 0.708, 0.3176], ["Li", "1a", 0.2532, 0.4555, 0.0789], ["Li", "1a", 0.4833, 0.8753, 0.1468], ["Li", "1a", 0.4949, 0.535, 0.4857], ["Li", "1a", 0.5362, 0.1949, 0.8145], ["Li", "1a", 0.748, 0.9582, 0.564], ["Li", "1a", 0.9791, 0.3992, 0.6269], ["Ti", "1a", 0.2413, 0.8067, 0.7349], ["Ti", "1a", 0.2478, 0.1165, 0.4016], ["Ti", "1a", 0.7447, 0.6226, 0.8979], ["Ti", "1a", 0.7496, 0.2902, 0.2302], ["O", "1a", 0.1112, 0.0856, 0.2018], ["O", "1a", 0.1346, 0.7698, 0.5241], ["O", "1a", 0.3441, 0.162, 0.5959], ["O", "1a", 0.3739, 0.8397, 0.9234], ["O", "1a", 0.3916, 0.4676, 0.2761], ["O", "1a", 0.5942, 0.5799, 0.7079], ["O", "1a", 0.608, 0.9469, 0.3466], ["O", "1a", 0.6561, 0.2632, 0.0225], ["O", "1a", 0.8634, 0.6404, 0.0981], ["O", "1a", 0.8798, 0.9748, 0.7813], ["O", "1a", 0.8845, 0.3301, 0.4222]], "relaxed_in": "r²SCAN+U (U = 1.4 eV on Ti)", "starting_structure": "a calculated one from the Open Quantum Materials Database"}, "values": {"band_gap_eV": 1.45, "gap_type": null, "least_direct_gap_eV": null, "band_gap_with_spin_orbit_eV": 1.45}, "ground_state": {"method": "r²SCAN+U", "program": "dft", "energy_above_hull_meV_per_atom": 40, "band_gap_eV": 0.87, "magnetic_order": "none"}, "notes_on_the_results": {"notes": ["Spin–orbit coupling doesn't change the gap in r²SCAN on this structure, and so is taken not to change HSE06's."]}, "run_times": {"this_property": ["HSE06 single point with band energies (23 atoms, 84 k-points, bands at 8 k-points): 2.9 min on 16 vCPUs (Intel Xeon).", "r²SCAN single point (23 atoms, 48 k-points): 16 s on 4 vCPUs (Intel Xeon).", "r²SCAN single point (23 atoms, 192 k-points): 28 s on 16 vCPUs (Intel Xeon).", "r²SCAN single point with band energies, 3 runs (23 atoms, 108 k-points): from 17 s (bands at 15 k-points) to 42 s (bands at 348 k-points) on 16 vCPUs (Intel Xeon), summing to 81 s.", "r²SCAN+SOC single point with band energies (23 atoms, 80 k-points, with a search for the band edges over many further k-points): 77 s on 16 vCPUs (Intel Xeon).", "Together these used 97 vCPU-minutes.", "Of these, the runs added for a hybrid functional (methods run: HSE06) used 47 vCPU-minutes.", "Of these, the runs added for a study of the band edges with spin–orbit coupling (methods run: r²SCAN, r²SCAN+SOC) used 51 vCPU-minutes.", "A calculation may also rest on runs that weren't added for it."]}}